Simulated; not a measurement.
{"formula": "C5H5Br2N", "space_group": "Pca2_1", "property": "band gap", "method": {"name": "HSE06, without phonons or spin–orbit coupling, but for the values that name the coupling", "program": "dft", "known_error": ""}, "values": {"band_gap_eV": 3.59, "gap_type": "direct", "valence_top_at": "Γ", "conduction_bottom_at": "Γ", "least_direct_gap_eV": 3.59, "band_gap_with_spin_orbit_eV": 3.51}, "structure": {"cell": {"a": 14.057, "b": 4.503, "c": 10.609}, "sites": [["C", "4a", 0.0689, 0.1369, 0], ["C", "4a", 0.1297, 0.9226, 0.0456], ["C", "4a", 0.1325, 0.0903, 0.7964], ["C", "4a", 0.194, 0.7927, 0.9626], ["C", "4a", 0.1965, 0.878, 0.8369], ["H", "4a", 0.019, 0.3653, 0.847], ["H", "4a", 0.0174, 0.254, 0.0571], ["H", "4a", 0.1256, 0.8604, 0.144], ["H", "4a", 0.2436, 0.6239, 0.9943], ["H", "4a", 0.2473, 0.7796, 0.7729], ["N", "4a", 0.0714, 0.2129, 0.8778], ["Br", "4a", 0.1006, 0.3593, 0.326], ["Br", "4a", 0.1256, 0.2163, 0.6275]], "relaxed_in": "r²SCAN+rVV10", "starting_structure": "a measured one from the Crystallography Open Database"}, "ground_state": {"method": "r²SCAN+rVV10", "program": "dft", "energy_above_hull_meV_per_atom": 233, "band_gap_eV": 2.77, "magnetic_order": "none"}, "notes_on_the_results": {"notes": ["The gap with spin–orbit coupling is HSE06's, less the 0.08 eV that the coupling takes from the gap in r²SCAN on this structure."]}, "run_times": {"this_property": ["HSE06 single point with band energies (52 atoms, 20 k-points, bands at 7 k-points): 45 s on 32 vCPUs (Intel Xeon).", "r²SCAN single point (52 atoms, 16 k-points): 41 s on 4 vCPUs (Intel Xeon).", "r²SCAN single point (52 atoms, 60 k-points): 11 s on 16 vCPUs (AMD EPYC).", "r²SCAN single point with band energies, 2 runs (52 atoms, 16 k-points): 14 s (bands at 4 k-points) and 16 s (bands at 45 k-points) on 16 vCPUs.", "r²SCAN+SOC single point with band energies (52 atoms, 16 k-points, with a search for the band edges over many further k-points): 90 s on 16 vCPUs (AMD EPYC).", "Together these used 62 vCPU-minutes.", "Of these, the runs added for a study of the band edges with spin–orbit coupling (methods run: r²SCAN, r²SCAN+SOC) used 38 vCPU-minutes.", "A calculation may also rest on runs that weren't added for it."]}}